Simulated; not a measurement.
{"formula": "Rb2AsI5", "space_group": "I4mm", "property": "relaxed structure and formation energy", "method": {"name": "r²SCAN+rVV10", "program": "our DFT code"}, "notes": ["A learned potential took the relaxation's first steps, and DFT finished it. No distortion of lower symmetry was looked for, except any that an order of spins or orbitals brings, so the crystal may be unstable against one.", "The values with spin–orbit coupling rest on a further run, with no atom moved. All the others leave it out. In our tests on six compounds, our DFT code and VASP differed by 0.01 eV per atom on average in the coupling's effect on the formation energy.", "The hull is built from a list of measured and predicted phases of these elements, in the same method. Most of those were relaxed by a learned potential and then loosely by DFT, which in a few left the potential's cell as it was.", "A label such as I1 counts that element's sites, in the structure's order.", "The formation energy is relative to bcc Rb, grey As and solid I₂.", "Our list of phases has no other structure of this formula, so none was compared.", "The gap of a halide in r²SCAN+rVV10 is typically 25 to 35% too narrow, by our tests.", "With spin–orbit coupling a gap in r²SCAN+rVV10 is usually too narrow, so it needn't be nearer the real one than the gap without."], "values": {"formation_energy_eV_per_atom": -0.937, "energy_above_hull_meV_per_atom": 41, "cohesive_energy_eV_per_atom": 2.44, "band_gap_eV": 2.13, "gap_is_direct": false, "least_direct_gap_eV": 2.27, "density_g_per_cm3": 4.09, "volume_Å3_per_atom": 44.64, "magnetic_order": "none", "formation_energy_with_spin_orbit_eV_per_atom": -0.926, "band_gap_with_spin_orbit_eV": 1.92, "least_direct_gap_with_spin_orbit_eV": 2.08, "dimensions_of_bonding": 3, "is_polar": true, "nearest_neighbours_Å": {"As–I": 2.56, "Rb–I": 3.89}, "neighbours": {"Rb": "10 I (4 at 3.89, 4 at 3.90 and 2 at 4.23 Å)", "As": "5 I (1 at 2.56 and 4 at 2.88 Å) [AsI₅ square pyramid]", "I1": "1 As at 2.56 Å and 4 Rb at 4.23 Å", "I2": "1 As at 2.88 Å and 4 Rb (2 at 3.89 and 2 at 3.90 Å)"}, "lowest_mixture_of_other_formulas": [{"formula": "Rb3As2I9", "space_group": "P6_3/mmc", "share_of_atoms": 0.875, "formation_energy_eV_per_atom": -0.873, "structure_is_from": "Alexandria"}, {"formula": "RbI", "space_group": "Fm-3m", "share_of_atoms": 0.125, "formation_energy_eV_per_atom": -1.71, "structure_is_from": "the Materials Project"}], "energy_above_that_mixture_meV_per_atom": 41}, "structure": {"cell": {"a": 8.454, "c": 9.993}, "sites": [["Rb", "4b", 0, 0.5, 0], ["As", "2a", 0, 0, 0.2319], ["I", "2a", 0, 0, 0.9761], ["I", "8c", 0.2401, 0.2401, 0.2507]], "relaxed_in": "r²SCAN+rVV10", "before_relaxation": {"source": "a calculated one from the Alexandria database", "space_group": "I4mm", "cell": {"a": 8.72, "c": 10.275}, "sites": [["Rb", "4b", 0, 0.5, 0], ["As", "2a", 0, 0, 0.2225], ["I", "2a", 0, 0, 0.9694], ["I", "8c", 0.2334, 0.2334, 0.2518]]}}, "notes_on_the_results": {"notes": ["The relaxed crystal is itself among the listed phases, one from Alexandria.", "No moments survive from a start with parallel spins.", "The band gap is indirect, from a point near k = (0.61, 0.39, 0.01) to the zone-boundary point k = (0.5, 0, 0.5). The least direct gap lies at the zone-boundary point k = (0.5, 0, 0.5). Here k is in the reciprocal axes of the conventional cell."], "on_the_method": {"known_error": "On compounds with a large volume per atom in our tests, it missed measured formation enthalpies by 0.06 eV per atom and volumes by 1.7% on average. Its competing phases and elements may have used any of our builds. Put on one zero, their energies agreed within 0.13 meV per atom in nine of ten, but about one magnetic run in fifty ended in another state."}}, "run_times": {"relaxation_and_ground_state": ["The learned potential PET-MAD, first guess at the structure, which DFT may not use (8 atoms): 11 s on 4 vCPUs (AMD EPYC).", "Our DFT code, r²SCAN+rVV10 single point, 2 runs (8 atoms): 6 s (16 k-points) and 12 s (3×3×3 k-mesh, spin-polarised) on 4 vCPUs (AMD EPYC).", "Our DFT code, r²SCAN+rVV10 relaxation (8 atoms, 3×3×3 k-mesh, 8 steps): 22 s on 4 vCPUs (AMD EPYC).", "Our DFT code, r²SCAN+rVV10 relaxation (8 atoms, 5×5×5 k-mesh, 5 steps): 15 s on 16 vCPUs (AMD EPYC).", "Our DFT code, r²SCAN+rVV10 single point with band energies, 3 runs (8 atoms, 3×3×3 k-mesh): from 16 s (bands at 31 k-points) to 20 s (bands at 11 k-points) on 4 vCPUs, summing to 53 s.", "Our DFT code, r²SCAN+rVV10+SOC single point with band energies, 2 runs (8 atoms, 16 k-points): 9 s (bands at 10 k-points) and 9 s (with a search for the band edges over many further k-points) on 16 vCPUs (AMD EPYC).", "Together these used 16 vCPU-minutes."]}}